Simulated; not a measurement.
{"layers_of": "BH", "formula": "BH", "series": "Only the coverage changes.", "face": "Mo(321)", "about": "Part of a network of reactions for the thermal atomic layer deposition of Mo on itself. The slab was cut from the crystal at rev-vdW-DF2's lattice (a = 3.149 Å), and is 8.2 Å thick, with its lowest 45% of atoms held. It has narrow (110) terraces, between close-packed steps. In rev-vdW-DF2's tests of this slab with Cl, CO and an adatom, a finer k-mesh than the energies' moved an energy of adsorption by up to 0.02 eV (0.9%), a wider cell (where the site was the same) by 0.010 eV (0.5%), and more held layers by 0.007 eV (0.4%), where the percentages are of those energies' mean size.", "method": "Plane-wave PAW DFT in our DFT code. rev-vdW-DF2 made the structures and vibrations, from starts that learned potentials proposed, and r²SCAN+rVV10, optB88-vdW and RPBE are single points on those structures. optB88-vdW is close kin to rev-vdW-DF2, so their agreement shows little. RPBE has no dispersion, so it binds large fragments too weakly, to the slab and to each other. A star marks what is adsorbed. Energies are electronic, with no zero-point energy unless they say so. PET-MAD ran with D3 dispersion. The slab is Mo66, with its lowest 30 atoms held, in a cell of 1.11 nm² by 25 Å, with a dipole correction. Its k-mesh is 2×2 shifted for structures and 3×3 for energies, which are extrapolated from a Gaussian smearing of 0.2 eV. Each energy had a search for lower electronic states. rev-vdW-DF2's also tested for a magnet, and the other methods have spin only where it found one. Each layer is the lowest that was found with every copy whole and touching the slab, and with no atom of the slab over about 1.8 Å from its site. It has to repeat with the cell, so an order that doesn't fit is missed. Copies may not come within bonding distance, of about 1.25 single bonds, except by metal, Si or B atoms, or as bare P. Nothing here tests a layer against breaking up, or against a compound of the film.", "known_errors": ["Against 9 binding energies of H, O and small molecules on Ru, Rh and Ir, derived from measurements, the mean absolute error was 0.33 eV (29% of the mean size) in rev-vdW-DF2, 0.49 (43%) in r²SCAN+rVV10, 0.33 (29%) in optB88-vdW and 0.29 (25%) in RPBE. In rev-vdW-DF2, all of them were too strong. RPBE's error is mostly that of NH₃ and two alkanes, which it binds too weakly or not at all. In rev-vdW-DF2, 7 differences between them of over 0.2 eV (0.61 on average) were 25% off, and 100% had the right sign. So rev-vdW-DF2 missed our pass mark (0.2 eV and 25%, with differences under 50% off and 85% right in sign). Trends between faces are barely tested. No measured case had a halogen, a precursor or a large ligand, or was on Mo or a compound.", "Against the 7 densest layers seen in vacuum on Ru and Rh, the mean absolute error was 0.10 of a layer (17% of the mean size) in rev-vdW-DF2, 0.14 (23%) in r²SCAN+rVV10, 0.10 (17%) in optB88-vdW and 0.08 (14%) in RPBE. Ours end where one more molecule binds by under 30 kT, partly at assumed temperatures, and Cl's and Br's were 56% and 31% too dense in rev-vdW-DF2, though slow sticking may limit the measured ones. Against 2 measured falls of binding with coverage on Ru, the mean absolute error was 0.18 eV (41% of the mean size) in rev-vdW-DF2, 0.15 (34%) in r²SCAN+rVV10, 0.18 (40%) in optB88-vdW and 0.07 (16%) in RPBE. So rev-vdW-DF2 met our pass mark (20% in the layers, and 0.2 eV and 50% in the falls). No measured case was of a large ligand, or on Mo or a compound.", "For 42 random fragments and faces, a search twice as long from another seed differed by 0.010 eV a copy on average over 216 counts (4% of their mean change with coverage), and 0.24 at worst, where no atom of the slab had moved by over 0.8 Å. Where one had, it was 0.037 eV a copy on average over 69 counts (11% of their mean change with coverage), and 0.23 at worst.", "In 54 random cases with no spin in the narrower cells, VASP's r²SCAN+rVV10 gave the changes in a copy's mean energy with coverage within 0.011 eV of this program's on average (2.4% of their mean size), and 0.05 eV at worst."], "search": "At each count the learned potential PET-MAD began 64 to 96 relaxations, of ordered and random arrangements and of changes to the lowest. Another learned potential also ranked the lowest, with short anneals. DFT relaxed up to 4 of each count, and a lower one may exist.", "reaction": "BH3(g) → BH* + H2(g)", "how_to_read": "A further copy's energy is the mean for those added since the row before. Structures have z from the clean slab's highest atom. Distances between copies leave out H. Only the last listed copy vibrates, with everything else still, and it needn't be a typical one.", "clean_face_in_rev-vdW-DF2": {"sides_Å": [[9.96, 0.0], [-1.99, 11.18]], "repeats_of_its_smallest_cell": 6, "work_function_eV": 4.45, "highest_atoms_Å": "Mo 5.02 -0.02 -2.32; Mo 5.02 9.29 -2.31; Mo 3.02 1.84 -2.32; Mo 7.01 7.43 -2.32; Mo -0.96 5.56 -2.31; Mo 1.03 3.70 -2.32; Mo 6.00 2.38 -1.45; Mo 7.99 0.52 -1.45; Mo 4.01 4.24 -1.45; Mo 7.99 9.83 -1.45; Mo 0.03 7.97 -1.45; Mo 2.02 6.10 -1.45; Mo 0.97 10.40 -0.74; Mo 2.96 8.54 -0.74; Mo 0.97 1.08 -0.74; Mo 4.95 6.67 -0.74; Mo 6.94 4.81 -0.74; Mo 8.93 2.95 -0.74; Mo 3.97 10.88 0.00; Mo 5.96 9.02 0.00; Mo 3.96 1.57 0.00; Mo 7.95 7.16 0.00; Mo -0.02 5.30 0.00; Mo 1.97 3.43 0.00"}, "layers": [{"copies": 1, "per_nm²": 0.9, "each_further_copy_eV": {"rev-vdW-DF2": -2.09, "r²SCAN+rVV10": -2.23, "optB88-vdW": -1.91, "RPBE": -1.76, "range": "0.47 eV, 24% of their mean size (0.32 eV without RPBE)", "signs": "agree"}, "in_rev-vdW-DF2": {"copies_by_their_bonds": {"B to 4 Mo; H to 1 Mo": 1}, "bonds_to_the_slab_Å": {"B–Mo": "2.23 to 2.36", "H–Mo": "2.08"}, "mean_bader_charge_e": -0.75, "work_function_eV": 4.5, "largest_move_of_a_slab_atom_Å": 0.16, "the_last_copy's_wavenumbers_cm-1": "290 388 490 522 754 2034", "structure_Å": "B 1.14 7.41 0.26; H 0.84 6.83 1.36"}}, {"copies": 3, "per_nm²": 2.7, "each_further_copy_eV": {"rev-vdW-DF2": -2.09, "r²SCAN+rVV10": -2.21, "optB88-vdW": -1.92, "RPBE": -1.75, "range": "0.46 eV, 23% of their mean size (0.29 eV without RPBE)", "signs": "agree"}, "mean_of_all_copies_eV": {"rev-vdW-DF2": -2.09, "r²SCAN+rVV10": -2.22, "optB88-vdW": -1.92, "RPBE": -1.75}, "in_rev-vdW-DF2": {"copies_by_their_bonds": {"B to 4 Mo; H to 1 Mo": 2, "B to 3 Mo; H to 1 Mo": 1}, "bonds_to_the_slab_Å": {"B–Mo": "2.13 to 2.51", "H–Mo": "1.95 to 2.09"}, "to_the_nearest_other_copy_Å": "1.63 to 6.23", "contacts_of_bonding_length_between_copies": {"B–B": 1}, "mean_bader_charge_e": -0.62, "work_function_eV": 4.62, "largest_move_of_a_slab_atom_Å": 0.2, "the_last_copy_is_bonded": "B to 4 Mo; H to 1 Mo", "the_last_copy's_wavenumbers_cm-1": "289 384 495 525 724 2059", "structure_Å": "B 9.32 0.03 0.40; H 10.30 0.52 1.07; B 5.76 11.21 0.83; H 4.91 11.77 1.57; B 3.12 5.59 0.26; H 2.83 5.03 1.36"}}, {"copies": 6, "per_nm²": 5.4, "each_further_copy_eV": {"rev-vdW-DF2": -2.04, "r²SCAN+rVV10": -2.18, "optB88-vdW": -1.85, "RPBE": -1.7, "range": "0.48 eV, 25% of their mean size (0.33 eV without RPBE)", "signs": "agree"}, "mean_of_all_copies_eV": {"rev-vdW-DF2": -2.07, "r²SCAN+rVV10": -2.2, "optB88-vdW": -1.88, "RPBE": -1.72}, "in_rev-vdW-DF2": {"copies_by_their_bonds": {"B to 4 Mo; H to 1 Mo": 3, "B to 3 Mo": 3}, "bonds_to_the_slab_Å": {"B–Mo": "2.25 to 2.35", "H–Mo": "2.06"}, "to_the_nearest_other_copy_Å": "1.77", "contacts_of_bonding_length_between_copies": {"B–B": 3}, "mean_bader_charge_e": -0.58, "work_function_eV": 4.7, "largest_move_of_a_slab_atom_Å": 0.14, "the_last_copy_is_bonded": "B to 3 Mo", "the_last_copy's_wavenumbers_cm-1": "231 395 494 554 623 2444", "structure_Å": "B 7.34 11.01 0.33; H 6.58 10.66 1.30; B 6.90 2.72 0.49; H 7.23 2.19 1.53; B 1.36 7.29 0.33; H 0.61 6.94 1.30; B 5.35 3.56 0.33; H 4.59 3.21 1.30; B -1.07 10.17 0.49; H -0.73 9.64 1.53; B 2.91 6.44 0.49; H 3.25 5.91 1.53"}}, {"copies": 9, "per_nm²": 8.1, "each_further_copy_eV": {"rev-vdW-DF2": -1.82, "r²SCAN+rVV10": -1.88, "optB88-vdW": -1.62, "RPBE": -1.44, "range": "0.44 eV, 26% of their mean size (0.26 eV without RPBE)", "signs": "agree"}, "mean_of_all_copies_eV": {"rev-vdW-DF2": -1.99, "r²SCAN+rVV10": -2.09, "optB88-vdW": -1.8, "RPBE": -1.63}, "in_rev-vdW-DF2": {"copies_by_their_bonds": {"B to 4 Mo; H to 1 Mo": 4, "B to 3 Mo": 3, "B to 3 Mo; H to 1 Mo": 1, "B to 4 Mo": 1}, "bonds_to_the_slab_Å": {"B–Mo": "2.10 to 2.76", "H–Mo": "1.92 to 2.09"}, "to_the_nearest_other_copy_Å": "1.73 to 1.82", "contacts_of_bonding_length_between_copies": {"B–B": 7}, "mean_bader_charge_e": -0.51, "work_function_eV": 4.71, "largest_move_of_a_slab_atom_Å": 0.3, "the_last_copy_is_bonded": "B to 4 Mo; H to 1 Mo", "the_last_copy's_wavenumbers_cm-1": "369 469 532 613 788 1910", "structure_Å": "B 8.29 4.38 0.99; H 9.02 4.89 1.89; B 4.82 5.03 0.73; H 4.81 5.02 1.95; B 9.06 0.53 0.36; H 9.21 -0.08 1.41; B 7.13 3.10 0.92; H 6.88 2.94 2.09; B 5.27 3.36 0.47; H 4.75 2.64 1.41; B 7.45 1.38 0.42; H 6.85 0.75 1.37; B 0.80 8.09 0.47; H 1.05 7.57 1.54; B -0.67 9.12 0.32; H -1.42 8.82 1.31; B 3.18 5.61 0.28; H 2.45 5.22 1.27"}}, {"copies": 12, "per_nm²": 10.8, "each_further_copy_eV": {"rev-vdW-DF2": -1.87, "r²SCAN+rVV10": -1.97, "optB88-vdW": -1.72, "RPBE": -1.58, "range": "0.39 eV, 22% of their mean size (0.25 eV without RPBE)", "signs": "agree"}, "mean_of_all_copies_eV": {"rev-vdW-DF2": -1.96, "r²SCAN+rVV10": -2.06, "optB88-vdW": -1.78, "RPBE": -1.62}, "in_rev-vdW-DF2": {"copies_by_their_bonds": {"B to 4 Mo; H to 1 Mo": 6, "B to 3 Mo": 3, "B to 3 Mo; H to 1 Mo": 3}, "bonds_to_the_slab_Å": {"B–Mo": "2.16 to 2.73", "H–Mo": "2.03 to 2.16"}, "to_the_nearest_other_copy_Å": "1.72 to 1.93", "contacts_of_bonding_length_between_copies": {"B–B": 9}, "mean_bader_charge_e": -0.49, "work_function_eV": 4.97, "largest_move_of_a_slab_atom_Å": 0.3, "the_last_copy_is_bonded": "B to 4 Mo; H to 1 Mo", "the_last_copy's_wavenumbers_cm-1": "357 486 518 633 887 2071", "structure_Å": "B 0.35 1.84 1.27; H -0.06 1.90 2.40; B 2.34 9.29 1.27; H 1.93 9.36 2.40; B 2.04 1.54 1.19; H 3.00 1.28 1.97; B 6.32 5.56 1.27; H 5.91 5.63 2.40; B 4.04 8.99 1.19; H 4.99 8.74 1.97; B -1.94 5.27 1.19; H -0.99 5.01 1.97; B 5.07 4.27 0.43; H 4.89 3.37 1.32; B 7.07 11.72 0.43; H 6.88 10.82 1.32; B 7.36 1.45 0.33; H 6.77 1.06 1.38; B 1.09 7.99 0.43; H 0.91 7.10 1.32; B -0.61 8.90 0.33; H -1.20 8.52 1.38; B 3.37 5.17 0.33; H 2.79 4.79 1.38"}}, {"copies": 15, "per_nm²": 13.5, "each_further_copy_eV": {"rev-vdW-DF2": -1.77, "r²SCAN+rVV10": -1.8, "optB88-vdW": -1.57, "RPBE": -1.36, "range": "0.44 eV, 27% of their mean size (0.23 eV without RPBE)", "signs": "agree"}, "mean_of_all_copies_eV": {"rev-vdW-DF2": -1.92, "r²SCAN+rVV10": -2.01, "optB88-vdW": -1.73, "RPBE": -1.57}, "in_rev-vdW-DF2": {"copies_by_their_bonds": {"B to 3 Mo": 4, "B to 4 Mo; H to 1 Mo": 4, "B to 3 Mo; H to 1 Mo": 3, "B to 2 Mo": 2, "B to 5 Mo; H to 1 Mo": 1, "B to 5 Mo": 1}, "bonds_to_the_slab_Å": {"B–Mo": "2.12 to 2.82", "H–Mo": "1.87 to 2.13"}, "to_the_nearest_other_copy_Å": "1.59 to 1.89", "contacts_of_bonding_length_between_copies": {"B–B": 14, "B–H": 1}, "mean_bader_charge_e": -0.42, "work_function_eV": 4.78, "largest_move_of_a_slab_atom_Å": 0.49, "the_last_copy_is_bonded": "B to 3 Mo", "the_last_copy's_wavenumbers_cm-1": "428 534 545 787 819 2463", "structure_Å": "B 0.26 1.40 1.33; H -0.22 1.62 2.41; B 1.97 1.42 1.21; H 2.91 1.19 2.00; B 8.37 4.32 1.20; H 9.30 4.86 1.88; B 4.28 -1.25 1.29; H 3.90 -0.89 2.37; B 6.09 7.07 1.12; H 7.02 6.82 1.92; B 3.97 9.27 1.58; H 4.17 9.43 2.76; B -0.65 9.17 0.31; H -1.40 8.83 1.29; B 1.47 6.94 0.41; H 0.93 6.29 1.38; B 7.19 11.33 0.40; H 6.78 10.60 1.36; B 3.14 6.05 0.41; H 3.05 5.20 1.32; B 6.77 1.77 0.53; H 6.57 0.88 1.43; B 5.60 3.26 0.51; H 4.67 3.12 1.35; B 7.19 3.26 1.10; H 7.65 3.73 2.24; B 4.43 7.48 1.34; H 4.22 7.05 2.46; B 1.01 8.65 0.89; H 0.66 8.39 2.02"}}, {"copies": 18, "per_nm²": 16.2, "each_further_copy_eV": {"rev-vdW-DF2": -1.43, "r²SCAN+rVV10": -1.45, "optB88-vdW": -1.19, "RPBE": -1.05, "range": "0.40 eV, 31% of their mean size (0.26 eV without RPBE)", "signs": "agree"}, "mean_of_all_copies_eV": {"rev-vdW-DF2": -1.84, "r²SCAN+rVV10": -1.91, "optB88-vdW": -1.64, "RPBE": -1.48}, "in_rev-vdW-DF2": {"copies_by_their_bonds": {"B to 3 Mo": 8, "B to 4 Mo; H to 1 Mo": 5, "B to 3 Mo; H to 1 Mo": 2, "B to 5 Mo; H to 1 Mo": 2, "B to 1 Mo": 1}, "bonds_to_the_slab_Å": {"B–Mo": "2.11 to 2.80", "H–Mo": "1.88 to 2.16"}, "to_the_nearest_other_copy_Å": "1.65 to 1.99", "contacts_of_bonding_length_between_copies": {"B–B": 19, "B–H": 3}, "mean_bader_charge_e": -0.38, "work_function_eV": 4.54, "largest_move_of_a_slab_atom_Å": 0.48, "the_last_copy_is_bonded": "B to 3 Mo", "the_last_copy's_wavenumbers_cm-1": "378 499 534 624 811 2484", "structure_Å": "B 5.36 3.26 0.42; H 4.88 2.60 1.41; B 7.30 10.93 0.36; H 6.63 10.51 1.37; B 3.96 9.25 1.47; H 3.82 9.39 2.85; B 8.37 3.60 1.32; H 8.16 3.18 2.44; B 0.12 3.21 1.10; H 1.01 3.07 1.96; B 2.24 9.94 1.13; H 1.98 10.15 2.51; B 5.16 4.93 0.96; H 4.71 4.81 2.07; B 2.17 0.64 1.17; H 2.97 1.30 1.89; B -1.00 10.71 0.83; H -0.51 11.15 2.07; B 4.20 7.51 1.29; H 4.21 7.07 2.42; B -0.77 9.08 0.49; H -1.39 8.41 1.41; B 6.34 6.17 1.08; H 6.66 7.35 1.61; B 1.02 8.60 0.89; H 0.72 8.43 2.05; B 3.11 6.08 0.42; H 2.77 5.22 1.31; B 1.34 6.91 0.40; H 0.83 6.27 1.40; B 7.09 2.28 0.38; H 6.89 1.40 1.28; B 5.22 -0.70 2.43; H 5.45 0.20 3.18; B -2.00 5.40 1.58; H -2.07 5.53 2.78"}}, {"copies": 24, "per_nm²": 21.6, "each_further_copy_eV": {"rev-vdW-DF2": -1.11, "r²SCAN+rVV10": -1.1, "optB88-vdW": -0.96, "RPBE": -0.72, "range": "0.39 eV, 40% of their mean size (0.15 eV without RPBE)", "signs": "agree"}, "mean_of_all_copies_eV": {"rev-vdW-DF2": -1.66, "r²SCAN+rVV10": -1.71, "optB88-vdW": -1.47, "RPBE": -1.29}, "in_rev-vdW-DF2": {"copies_by_their_bonds": {"B to 3 Mo": 9, "B to 1 Mo": 5, "B to 4 Mo; H to 1 Mo": 5, "B to 2 Mo": 2, "B to 3 Mo; H to 1 Mo": 1, "B to 4 Mo": 1, "B to 5 Mo; H to 1 Mo": 1}, "bonds_to_the_slab_Å": {"B–Mo": "2.15 to 2.76", "H–Mo": "1.83 to 1.89"}, "to_the_nearest_other_copy_Å": "1.65 to 1.84", "contacts_of_bonding_length_between_copies": {"B–H": 7, "B–B": 29}, "mean_bader_charge_e": -0.3, "work_function_eV": 4.65, "largest_move_of_a_slab_atom_Å": 0.61, "the_last_copy_is_bonded": "B to 5 Mo; H to 1 Mo", "the_last_copy's_wavenumbers_cm-1": "405 521 572 778 1183 1739", "structure_Å": "B 3.19 6.64 0.70; H 3.33 6.72 2.05; B 4.52 6.19 1.79; H 4.62 5.33 2.62; B 1.52 6.91 0.43; H 0.94 6.22 1.39; B 1.52 3.04 2.35; H 1.50 3.91 3.18; B 2.74 1.78 2.17; H 3.50 1.43 3.17; B 6.83 3.40 0.79; H 6.55 3.16 1.95; B 0.23 2.59 1.21; H 0.30 2.47 2.55; B 4.55 1.31 2.29; H 5.29 2.08 2.86; B 5.82 7.27 1.45; H 6.98 6.90 1.93; B 1.05 8.53 0.84; H 0.81 8.27 2.00; B 2.22 0.57 1.04; H 2.01 0.69 2.34; B 3.90 9.32 1.53; H 3.90 8.54 2.59; B -1.15 5.78 2.03; H -0.80 6.16 3.11; B 8.01 4.69 1.09; H 7.89 4.86 2.38; B 5.22 8.55 2.36; H 5.71 8.95 3.39; B 7.24 1.70 0.43; H 6.78 1.03 1.44; B 2.21 9.78 1.27; H 1.81 10.12 2.52; B -0.66 8.84 0.43; H -1.23 8.23 1.44; B -0.97 10.50 0.81; H -1.25 10.29 1.97; B 2.97 10.75 2.51; H 3.44 10.51 3.59; B 8.97 1.31 0.86; H 8.74 1.01 2.02; B 7.26 10.81 0.43; H 6.69 10.15 1.41; B 3.62 4.96 0.35; H 2.90 4.46 1.32; B 5.12 3.90 0.21; H 4.69 3.11 1.16"}}, {"copies": 25, "per_nm²": 22.5, "each_further_copy_eV": {"rev-vdW-DF2": -0.78, "r²SCAN+rVV10": -0.79, "optB88-vdW": -0.64, "RPBE": -0.48, "range": "0.31 eV, 46% of their mean size (0.15 eV without RPBE)", "signs": "agree"}, "mean_of_all_copies_eV": {"rev-vdW-DF2": -1.62, "r²SCAN+rVV10": -1.67, "optB88-vdW": -1.44, "RPBE": -1.26}, "in_rev-vdW-DF2": {"copies_by_their_bonds": {"B to 3 Mo": 9, "B to 4 Mo; H to 1 Mo": 5, "B to 2 Mo": 4, "B to 1 Mo": 4, "B to 3 Mo; H to 1 Mo": 1, "B to 5 Mo; H to 1 Mo": 1, "no bond to the slab": 1}, "bonds_to_the_slab_Å": {"B–Mo": "2.19 to 2.75", "H–Mo": "1.80 to 1.87"}, "to_the_nearest_other_copy_Å": "1.69 to 1.84", "contacts_of_bonding_length_between_copies": {"B–B": 34, "B–H": 8}, "mean_bader_charge_e": -0.28, "work_function_eV": 4.72, "largest_move_of_a_slab_atom_Å": 0.66, "the_last_copy_is_bonded": "no bond to the slab", "the_last_copy's_wavenumbers_cm-1": "547 598 601 887 898 2529", "structure_Å": "B 5.87 7.29 1.40; H 7.06 6.78 1.86; B -1.28 5.83 1.98; H -0.82 6.31 2.98; B 5.16 8.48 2.38; H 5.64 8.83 3.42; B -0.68 8.90 0.43; H -1.29 8.31 1.42; B 8.31 4.24 1.37; H 7.94 4.90 2.51; B -0.99 10.55 0.79; H -1.20 10.34 1.97; B 7.21 10.90 0.60; H 6.62 10.11 1.49; B 1.03 8.54 0.84; H 0.76 8.29 2.00; B 4.55 6.34 1.88; H 4.65 5.42 2.66; B 3.87 9.31 1.53; H 3.84 8.53 2.60; B 1.50 6.92 0.44; H 0.93 6.23 1.39; B 6.79 3.40 1.08; H 6.07 3.54 2.05; B 3.19 6.64 0.71; H 3.30 6.73 2.07; B 2.17 0.64 1.00; H 1.89 0.81 2.29; B 2.18 9.78 1.28; H 1.76 10.11 2.54; B 8.91 1.44 0.77; H 9.14 0.57 1.69; B 5.08 3.96 0.23; H 4.60 3.14 1.13; B 2.89 10.79 2.54; H 3.40 10.53 3.59; B 3.53 4.95 0.32; H 2.89 4.48 1.34; B 1.41 3.15 2.40; H 1.56 4.04 3.20; B -0.13 3.02 1.40; H 0.28 2.63 2.74; B 7.18 1.71 0.65; H 6.71 0.88 1.54; B 2.62 1.88 2.11; H 3.37 1.53 3.14; B 4.45 1.34 2.30; H 5.18 2.11 2.88; B 8.13 2.55 1.91; H 7.98 2.24 3.06"}}, {"copies": 26, "per_nm²": 23.4, "each_further_copy_eV": {"rev-vdW-DF2": -0.78, "r²SCAN+rVV10": -0.76, "optB88-vdW": -0.66, "RPBE": -0.42, "range": "0.36 eV, 55% of their mean size (0.12 eV without RPBE)", "signs": "agree"}, "mean_of_all_copies_eV": {"rev-vdW-DF2": -1.59, "r²SCAN+rVV10": -1.64, "optB88-vdW": -1.41, "RPBE": -1.22}, "in_rev-vdW-DF2": {"copies_by_their_bonds": {"B to 3 Mo": 10, "B to 4 Mo; H to 1 Mo": 5, "B to 1 Mo": 5, "B to 2 Mo": 4, "B to 5 Mo; H to 1 Mo": 1, "no bond to the slab": 1}, "bonds_to_the_slab_Å": {"B–Mo": "2.20 to 2.78", "H–Mo": "1.80 to 1.90"}, "to_the_nearest_other_copy_Å": "1.71 to 1.84", "contacts_of_bonding_length_between_copies": {"B–H": 9, "B–B": 37}, "mean_bader_charge_e": -0.26, "work_function_eV": 4.85, "largest_move_of_a_slab_atom_Å": 0.66, "the_last_copy_is_bonded": "no bond to the slab", "the_last_copy's_wavenumbers_cm-1": "541 601 606 889 897 2529", "structure_Å": "B 7.19 10.88 0.61; H 6.62 10.10 1.51; B 2.15 9.80 1.27; H 1.72 10.13 2.52; B 7.45 7.05 2.44; H 7.75 7.81 3.33; B 7.17 1.70 0.65; H 6.70 0.86 1.54; B 8.90 1.42 0.77; H 9.13 0.56 1.69; B 3.15 6.65 0.65; H 3.27 6.76 1.99; B -1.00 10.55 0.79; H -1.19 10.32 1.97; B 1.02 8.55 0.82; H 0.74 8.30 1.98; B -0.68 8.90 0.40; H -1.29 8.34 1.41; B 4.39 6.11 1.74; H 4.43 5.34 2.66; B 6.79 3.39 1.10; H 6.06 3.55 2.06; B 1.46 6.94 0.39; H 0.97 6.26 1.36; B -0.15 3.02 1.37; H 0.26 2.65 2.71; B 2.61 1.88 2.10; H 3.35 1.55 3.13; B -1.32 5.81 2.06; H -0.41 5.95 2.84; B 5.08 3.93 0.25; H 4.61 3.08 1.14; B 3.57 4.96 0.40; H 2.86 4.44 1.35; B 2.15 0.64 0.99; H 1.87 0.82 2.28; B 8.31 4.21 1.35; H 7.94 4.85 2.55; B 1.40 3.16 2.38; H 1.55 4.03 3.20; B 5.84 7.19 1.65; H 6.31 6.56 2.80; B 5.13 8.61 2.38; H 5.53 9.00 3.45; B 3.82 9.30 1.52; H 3.79 8.53 2.59; B 2.85 10.80 2.53; H 3.36 10.54 3.58; B 4.43 1.35 2.30; H 5.16 2.11 2.88; B 8.12 2.54 1.90; H 7.98 2.23 3.06"}}], "denser_layers": "The search stopped at our limit of 24 copies a nm². The last rows may lie past any real saturation.", "whether_the_methods_agree_on_further_copies": {"margin_eV": 0.05, "on_each_member's_sign": {"agree": 10, "disagree": 0}, "on_each_pair's_order": {"agree": 40, "disagree": 0, "too_close_to_tell": 5}}, "run_times": ["a search for a fragment's layers with the learned potential PET-MAD (118 atoms): 3,382 s on 16 vCPUs (AMD EPYC).", "anneals by molecular dynamics, and relaxations with a learned potential, and not DFT, 10 runs (68 to 118 atoms): 82 to 124 s each on one shared H100.", "relaxations with a learned potential, and not DFT, 10 runs (68 to 118 atoms): 1 to 2 s each on one shared H100.", "rev-vdW-DF2 relaxation of a slab in our DFT code, 39 runs (66 to 118 atoms): 29 to 414 s each on 16 vCPUs (AMD EPYC, Intel Xeon).", "rev-vdW-DF2 single point on a slab in our DFT code, with a search for lower electronic states, 12 runs (66 to 118 atoms): 16 to 606 s each on 16 vCPUs (AMD EPYC).", "r²SCAN+rVV10 single point on a slab in our DFT code, with a search for lower electronic states, 11 runs (66 to 118 atoms): 117 to 273 s each on 16 vCPUs (AMD EPYC, Intel Xeon).", "optB88-vdW single point on a slab in our DFT code, with a search for lower electronic states, 11 runs (66 to 118 atoms): 36 to 118 s each on 16 vCPUs (AMD EPYC).", "RPBE single point on a slab in our DFT code, with a search for lower electronic states, 11 runs (66 to 118 atoms): 34 to 126 s each on 16 vCPUs (AMD EPYC).", "rev-vdW-DF2 force constants of an adsorbate by finite differences in our DFT code, 10 runs (68 to 118 atoms): 243 to 358 s each on 16 vCPUs (AMD EPYC)."]}